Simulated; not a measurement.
{"formula": "BaOs2F12", "space_group": "P-1", "property": "effective masses", "method": {"name": "r²SCAN+rVV10 without spin–orbit coupling or phonons, as the bare bands' conductivity masses, averaged over each edge's carriers at 300 K", "program": "The DFT code and BoltzTraP2 26.3.1"}, "notes": ["A carrier's mass is the harmonic mean over directions.", "The distance to the next band is the least at one k-point, among the states within 0.1 eV of the edge.", "Spin–orbit coupling on its heavy atoms can change the masses markedly.", "The moments are held in their order, which a real crystal may have lost at 300 K. Another order, even of nearly the same energy, can halve or double a heavy mass.", "Values are capped at 50 mₑ. A heavier mass is only rough, and the interpolation's noise can make it far too light.", "The remaining notes are on the crystal's structure and ground state.", "Without a U, the gap in r²SCAN+rVV10 of a compound with moments on an open d shell can be several times too narrow.", "With spin–orbit coupling a gap in r²SCAN+rVV10 is usually too narrow, so it needn't be nearer the real one than the gap without.", "The magnetic orders were compared without spin–orbit coupling, which is strong on Os, and can change which is lowest.", "r²SCAN+rVV10 can choose the wrong magnetic order, or give one to a crystal that really has none."], "caution": "Some of these results are doubtful; see the notes after them.", "structure": {"cell": {"a": 4.885, "b": 4.893, "c": 8.871, "alpha": 101.99, "beta": 92.09, "gamma": 97.3}, "sites": [["Ba", "1a", 0, 0, 0], ["Os", "2i", 0.3971, 0.3132, 0.7238], ["F", "2i", 0.1118, 0.4643, 0.8498], ["F", "2i", 0.1689, 0.9633, 0.6983], ["F", "2i", 0.2419, 0.3976, 0.55], ["F", "2i", 0.3204, 0.8436, 0.3801], ["F", "2i", 0.38, 0.3298, 0.2227], ["F", "2i", 0.4617, 0.7792, 0.0878]], "relaxed_in": "r²SCAN+rVV10", "starting_structure": "a calculated one from the Open Quantum Materials Database"}, "values": {"electron_mass_mₑ": "over 50", "electron_masses_by_direction_mₑ": {"at 4° from [110]": "over 50", "at 5° from [1−1−1]": "over 50", "at 13° from [1−11]": "over 50"}, "electron_mass_within_layers_mₑ": "over 50", "electron_density_of_states_mass_mₑ": 26, "effective_density_of_conduction_states_at_300_K_per_cm3": 3.4e+21, "distance_to_the_next_conduction_band_of_its_spin_eV": 0.02, "hole_mass_mₑ": "over 50", "hole_masses_by_direction_mₑ": {"at 2° from [1−10]": "over 50", "at 8° from c": "over 50", "at 11° from [110]": "over 50"}, "hole_mass_within_layers_mₑ": "over 50", "hole_density_of_states_mass_mₑ": 26, "effective_density_of_valence_states_at_300_K_per_cm3": 3.4e+21, "distance_to_the_next_valence_band_of_its_spin_eV": 0.0}, "ground_state": {"method": "r²SCAN+rVV10", "program": "dft", "energy_above_hull_meV_per_atom": 0, "magnetic_order": "antiferromagnetic"}, "notes_on_the_results": {"notes": ["Electrons: 63 mₑ at 4° from [110], 160 at 5° from [1−1−1] and 590 at 13° from [1−11], with a harmonic mean of 130. Within the layers the mass runs from 63 mₑ at 2° from [110] to 310 at 2° from [1−10], with a harmonic mean of 100. Their density-of-states mass, with all bands and valleys, is 26.2 mₑ. At the edge's own wavevector, the next band of its spin lies 0.06 eV higher. Among the states within 0.1 eV of the edge, that vertical distance falls to about 0.02 eV.", "Holes: 56 mₑ at 2° from [1−10], 210 at 8° from c and 330 at 11° from [110], with a harmonic mean of 120. Within the layers the mass runs from 56 mₑ along [1−10] to 320 along [110], with a harmonic mean of 95. Their density-of-states mass, with all bands and valleys, is 26.3 mₑ. At the edge's own wavevector, the next band of its spin lies 0.06 eV lower. Among the states within 0.1 eV of the edge, that vertical distance falls to zero.", "The gap of these bands, 2.13 eV, is well under HSE06's, 3.68, so their edges may be other states than the real ones, or have other shapes.", "The magnetic cell is twice as large as the crystal's primitive cell. That folds the bands, so the next band can be the same one, brought from another wavevector.", "The remaining notes are on the crystal's structure and ground state.", "The crystal's relaxation began in space group P1 with 15 atoms in the primitive cell, and ended within 0.03 Å of the higher symmetry of space group P-1."], "on_the_method": {"known_error": "We have no test on magnets or on bands as narrow as its electrons' and holes', whose masses depend strongly on the functional, and whose real carriers often hop as small polarons."}}, "run_times": {"this_property": ["r²SCAN+rVV10 single point with band energies, 5 runs (30 atoms, 96 k-points, spin-polarised): from 46 s (bands at 1 k-point) to 4.6 min (bands at 320 k-points) on 16 vCPUs (Intel Xeon), summing to 14 min.", "BoltzTraP2, band interpolation and Boltzmann transport (30 atoms, 24 bands, 74 irreducible k-points): 6 s on 4 vCPUs (AMD EPYC).", "Together these used 3.7 vCPU-hours."]}}